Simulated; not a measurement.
{"formula": "C", "space_group": "R-3m", "property": "a calculation that gave no result", "of": {"calculation": "a core-hole calculation", "settings": {"element": "C", "functional": "hse06"}}, "method": {"name": "a core-hole calculation in HSE06, for the crystal as relaxed in r²SCAN+rVV10", "program": "dft"}, "caution": "The crystal's structure or ground state is in some doubt; see the notes after the results.", "structure": {"cell": {"a": 2.455, "c": 20.623}, "sites": [["C", "6c", 0, 0, 0.0811], ["C", "6c", 0, 0, 0.2523]], "relaxed_in": "r²SCAN+rVV10", "starting_structure": "a calculated one from the Materials Project"}, "ground_state": {"method": "r²SCAN+rVV10", "program": "dft", "energy_above_hull_meV_per_atom": 6, "magnetic_order": "none"}, "notes_on_the_results": {"notes": ["The DFT code gave no binding energy for this hole.", "The remaining notes are on the crystal's structure and ground state.", "The crystal's relaxation moved far from the starting structure.", "Another structure of this formula, a measured one (COD 1200018) in space group R-3m too but with its atoms arranged differently, lies 6 meV per atom below the crystal.", "The ground state's bands, in r²SCAN+rVV10, touch or overlap only slightly, and that functional can close a real gap."]}, "run_times": {"this_calculation": ["HSE06 single point (4 atoms, 800 k-points): 26 s on 16 vCPUs (Intel Xeon).", "HSE06 ΔSCF core-level binding energy from a ground state and a spin-polarised core-hole run (64 atoms, 50 k-points): 8.8 min on 32 vCPUs (Intel Xeon).", "Together these used 4.8 vCPU-hours."]}}